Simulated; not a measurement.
{"formula": "LiCa2Zn2P3", "space_group": "P6_3/mmc", "property": "band gap", "method": {"name": "HSE06, without phonons or spin–orbit coupling, but for the values that name the coupling", "program": "dft", "known_error": "In our tests on 150 semiconductors to which it gave 1 to 4 eV, HSE06 missed the measured gap by 0.3 eV on average, and was up to about 1 eV too narrow in ionic ones."}, "values": {"band_gap_eV": 1.6, "gap_type": "indirect", "valence_top_at": "Γ", "conduction_bottom_at": "M", "least_direct_gap_eV": 1.66, "least_direct_gap_at": "Γ", "band_gap_with_spin_orbit_eV": 1.58}, "structure": {"cell": {"a": 4.089, "c": 21.061}, "sites": [["Li", "2c", "1/3", "2/3", 0.25], ["Ca", "4e", 0, 0, 0.1594], ["Zn", "4f", "1/3", "2/3", 0.5432], ["P", "2d", "1/3", "2/3", 0.75], ["P", "4f", "1/3", "2/3", 0.0758]], "relaxed_in": "r²SCAN", "starting_structure": "a calculated one, made by putting other elements into a structure from the Materials Project or the Crystallography Open Database and relaxing it with the learned potential PET-OMat"}, "ground_state": {"method": "r²SCAN", "program": "dft", "energy_above_hull_meV_per_atom": 21, "band_gap_eV": 1.14, "magnetic_order": "none"}, "notes_on_the_results": {"notes": ["The gap with spin–orbit coupling is HSE06's, less the 0.02 eV that the coupling takes from the gap in r²SCAN on this structure."]}, "run_times": {"this_property": ["HSE06 single point with band energies (16 atoms, 98 k-points, bands at 2 k-points): 52 s on 16 vCPUs (Intel Xeon).", "r²SCAN+SOC single point with band energies (16 atoms, 72 k-points, with a search for the band edges over many further k-points): 14 s on 16 vCPUs (Intel Xeon).", "Together these used 18 vCPU-minutes.", "Of these, the runs added for a study of the band edges with spin–orbit coupling (methods run: r²SCAN+SOC) used 3.7 vCPU-minutes.", "A calculation may also rest on runs that weren't added for it."]}}